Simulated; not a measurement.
{"formula": "Ce2PaHfN4", "space_group": "P2/m", "property": "relaxed structure and formation energy", "method": {"name": "r²SCAN", "program": "dft", "known_error": "On compounds of Pa to Cm in our tests, with or without rVV10, it missed over 50 measured formation enthalpies by 0.07 to 0.08 eV per atom and 147 volumes by 2.2% on average. Its competing phases and elements may have used any of our builds. Put on one zero, their energies agreed within 0.13 meV per atom in nine of ten, but about one magnetic run in fifty ended in another state."}, "notes": ["A learned potential took the relaxation's first steps, and DFT finished it. No distortion of lower symmetry was looked for, except any that an order of spins or orbitals brings, so the crystal may be unstable against one.", "The values with spin–orbit coupling rest on a further run, with no atom moved and the spins started along c. All the others leave it out. With Pa to Cm we haven't tested the coupling's effect on the formation energy against measurement, and it can differ much between functionals and between programs.", "The hull is built from a list of measured and predicted phases of these elements, in the same method. Most of those were relaxed by a learned potential and then loosely by DFT, which in a few left the potential's cell as it was.", "In our tests the cohesive energies of 22 transition metals missed by 0.4 eV per atom on average, and a compound carries its elements' errors in proportion.", "In our tests the cohesive energies of Th to Cm missed by up to 1 eV per atom.", "The states at the Fermi level are averaged over about 0.1 eV.", "A label such as Ce1 counts that element's sites, in the structure's order.", "Our list of phases has no other structure of this formula, so none was compared.", "Few compounds of Pa have been made, so a missing competing phase is likelier than usual.", "r²SCAN leaves the 4f electron of trivalent Ce at the Fermi level, which can make an insulator a metal. A partly filled 4f shell has several states in r²SCAN, and a calculation can end in one that is up to 0.1 eV per atom above the lowest.", "Protactinium has no stable isotope, so this crystal is radioactive.", "DFT can miss strong correlation in the 5f bands of protactinium, so the real states at the Fermi level may be quite different.", "r²SCAN can give a metal moments that are too large, or that the real one lacks, and can choose the wrong order.", "The moment on Ce is the spin alone, without the orbital moment, which opposes the spin and is usually larger."], "values": {"formation_energy_eV_per_atom": -1.816, "energy_above_hull_meV_per_atom": 15, "cohesive_energy_eV_per_atom": 6.8, "band_gap_eV": 0.0, "states_at_fermi_level_per_eV_per_atom": 0.63, "unenhanced_sommerfeld_coefficient_mJ_per_K2_per_mol_of_atoms": 1.48, "density_g_per_cm3": 10.56, "volume_Å3_per_atom": 14.65, "magnetic_order": "antiferromagnetic", "kind_of_order_is_decided_in_this_method": true, "net_moment_μB_per_formula_unit": 0.0, "formation_energy_with_spin_orbit_eV_per_atom": -1.825, "band_gap_with_spin_orbit_eV": 0.0, "states_at_fermi_level_with_spin_orbit_per_eV_per_atom": 0.64, "dimensions_of_bonding": 3, "is_polar": false, "nearest_neighbours_Å": {"Hf–N": 2.24, "Pa–N": 2.36, "Ce–N": 2.53}, "neighbours": {"Ce1": "6 N (4 at 2.62 and 2 at 2.63 Å), 6 Ce (2 at 3.42 and 4 at 3.43 Å), 4 Pa at 3.49 Å and 2 Hf at 3.52 Å [CeN₆ octahedron, angles 81 to 99°]", "Ce2": "6 N (2 at 2.53 and 4 at 2.54 Å), 6 Ce (2 at 3.42 and 4 at 3.43 Å), 4 Hf at 3.49 Å and 2 Pa at 3.52 Å [CeN₆ octahedron, angles 81 to 99°]", "Pa": "6 N (2 at 2.36 and 4 at 2.38 Å), 2 Pa at 3.42 Å, 4 Hf at 3.43 Å and 6 Ce (4 at 3.49 and 2 at 3.52 Å) [PaN₆ octahedron, angles 82 to 98°]", "Hf": "6 N (2 at 2.24 and 4 at 2.30 Å), 2 Hf at 3.42 Å, 4 Pa at 3.43 Å and 6 Ce (4 at 3.49 and 2 at 3.52 Å) [HfN₆ octahedron, angles 84 to 96°]", "N1": "1 Hf at 2.24 Å, 2 Pa at 2.38 Å and 3 Ce (2 at 2.54 and 1 at 2.63 Å)", "N2": "2 Hf at 2.30 Å, 1 Pa at 2.36 Å and 3 Ce (1 at 2.53 and 2 at 2.62 Å)"}, "lowest_mixture_of_other_formulas": [{"formula": "CeHfN2", "space_group": "R-3m", "share_of_atoms": 0.5, "formation_energy_eV_per_atom": -1.874, "structure_is_by_analogy": true}, {"formula": "CePaN2", "space_group": "R-3m", "share_of_atoms": 0.5, "formation_energy_eV_per_atom": -1.789, "structure_is_by_analogy": true}], "energy_above_that_mixture_meV_per_atom": 15}, "structure": {"cell": {"a": 5.946, "b": 3.421, "c": 6.073, "beta": 108.4}, "sites": [["Ce", "1a", 0, 0, 0], ["Ce", "1e", 0.5, 0.5, 0], ["Pa", "1f", 0, 0.5, 0.5], ["Hf", "1g", 0.5, 0, 0.5], ["N", "2m", 0.254, 0, 0.7145], ["N", "2n", 0.2738, 0.5, 0.2904]], "relaxed_in": "r²SCAN", "before_relaxation": {"source": "a calculated one from the Alexandria database", "space_group": "P2/m", "cell": {"a": 5.956, "b": 3.42, "c": 6.048, "beta": 108.56}, "sites": [["Ce", "1a", 0, 0, 0], ["Ce", "1e", 0.5, 0.5, 0], ["Pa", "1f", 0, 0.5, 0.5], ["Hf", "1g", 0.5, 0, 0.5], ["N", "2m", 0.2554, 0, 0.7191], ["N", "2n", 0.2722, 0.5, 0.2857]]}}, "notes_on_the_results": {"notes": ["Through its 6 N, Ce1 shares edges with 6 Ce, 4 Pa and 2 Hf, and corners with 6 Hf. Through its 6 N, Ce2 shares edges with 6 Ce, 2 Pa and 4 Hf, and corners with 6 Pa. Through its 6 N, Pa shares edges with 6 Ce, 2 Pa and 4 Hf, and corners with 6 Ce. Through its 6 N, Hf shares edges with 6 Ce, 4 Pa and 2 Hf, and corners with 6 Ce.", "The formation energy is relative to fcc Ce, tetragonal Pa, hcp Hf and N₂ molecules."]}, "run_times": {"relaxation_and_ground_state": ["The learned potential PET-MAD, first guess at the structure, which DFT may not use (8 atoms): 11 s on 4 vCPUs (AMD EPYC).", "r²SCAN single point (8 atoms, 80 k-points, spin-polarised): 2.8 min on 4 vCPUs (Intel Xeon).", "r²SCAN single point (16 atoms, 144 k-points, spin-polarised, light settings): 41 s on 16 vCPUs (Intel Xeon).", "r²SCAN relaxation, 3 runs (spin-polarised): from 29 s (8 atoms, 336 k-points, 6 steps) to 2.8 min (32 atoms, 216 k-points, 5 steps) on 16 vCPUs (Intel Xeon), summing to 5.6 min.", "r²SCAN single point, 9 runs (8 atoms, light settings): from 22 s (250 k-points) to 85 s (288 k-points, spin-polarised) on 4 vCPUs (Intel Xeon), summing to 6.1 min.", "r²SCAN single point, 16 runs (spin-polarised): from 18 s (16 atoms, 144 k-points, light settings) to 2.3 min (32 atoms, 216 k-points) on 16 vCPUs (Intel Xeon), summing to 12 min.", "r²SCAN single point with band energies (32 atoms, 216 k-points, bands at 168 k-points, spin-polarised): 4.0 min on 16 vCPUs (Intel Xeon).", "r²SCAN single point with density of states (32 atoms, 60 k-points, 480-point k-mesh for the density of states, spin-polarised): 2.2 min on 16 vCPUs (Intel Xeon).", "r²SCAN+SOC single point with density of states (32 atoms, 60 k-points, 480-point k-mesh for the density of states): 7.6 min on 16 vCPUs (Intel Xeon).", "Together these used 9.1 vCPU-hours."]}}